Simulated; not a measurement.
{"formula": "La2Zr2O7", "space_group": "Fd-3m", "property": "relaxed structure and ground state", "method": {"name": "optB86b-vdW", "program": "VASP 6.6.1", "in_general": "The crystal is relaxed with density functional theory in VASP, a plane-wave PAW code, using optB86b-vdW, a nonlocal van der Waals functional, with spin. DFT starts from a learned potential's guess (PET-MAD or PET-OMat) where that lies near the starting structure, and from the starting structure too where the guess goes far. A few collinear magnetic orders are tried wherever a moment survives, and the relaxation keeps the starting symmetry unless such an order lowers it. All this is at 0 K, for perfectly ordered crystals, without zero-point energy, spin–orbit coupling or a Hubbard U. VASP gives the energies, forces and stresses, and our own optimiser moves the atoms and the cell, with the stress corrected for the finite cutoff."}, "values": {"volume_Å3_per_atom": 14.3, "density_g_per_cm3": 6.04, "formation_energy_eV_per_atom": -3.703, "band_gap_eV": 3.97, "least_direct_gap_eV": 3.97, "magnetic_order": "none"}, "structure": {"origin_choice": 2, "cell": {"a": 10.797}, "sites": [["La", "16c", 0, 0, 0], ["Zr", "16d", 0.5, 0.5, 0.5], ["O", "8a", 0.125, 0.125, 0.125], ["O", "48f", 0.4176, 0.125, 0.125]], "relaxed_in": "optB86b-vdW", "starting_structure": "a measured one from the Crystallography Open Database", "before_relaxation": {"space_group": "Fd-3m", "origin_choice": 2, "cell": {"a": 10.786}, "sites": [["La", "16c", 0, 0, 0], ["Zr", "16d", 0.5, 0.5, 0.5], ["O", "8a", 0.125, 0.125, 0.125], ["O", "48f", 0.42, 0.125, 0.125]]}}, "measured": ["Measured at an unlisted temperature: a = 10.786 Å (Deiseroth and Müller-Buschbaum, Zeitschrift für anorganische und allgemeine Chemie, 1970; COD 2002248). The relaxed volume is 0.3% larger. In the measured cell, the relaxed fractional coordinates put every atom within 0.03 Å of its measured place."], "notes_on_the_results": {"notes": ["Relaxed La₂Zr₂O₇: space group Fd-3m, 22 atoms in the primitive cell, 14.30 Å³ per atom, 6.04 g/cm³", "Neighbours: La has 8 O (2 at 2.34 and 6 at 2.63 Å, the nearest two 180° apart). Zr has 6 O at 2.11 Å [ZrO₆ octahedron, angles 82 to 98°]. O1 has 4 La at 2.34 Å. O2 has 2 Zr at 2.11 Å (130° apart) and 2 La at 2.63 Å. The shortest La–La distance is 3.82 Å, La–Zr 3.82 Å and Zr–Zr 3.82 Å.", "Formation energy: −3.703 eV per atom, from double hcp La (space group P6_3/mmc), hcp Zr (space group P6_3/mmc) and O₂ molecules.", "Magnetism: no moments survive from a start with parallel spins.", "Band gap (optB86b-vdW): 3.97 eV, direct, at Γ."]}, "run_times": {"this_calculation": ["VASP, optB86b-vdW single point, 2 runs (22 atoms): 1.8 min (16 k-points, spin-polarised, light settings) and 2.3 min (4×4×4 k-mesh) on 32 vCPUs (AMD EPYC).", "The learned potential PET-OMat, finite-difference Hessian to precondition DFT's relaxation (22 atoms): 14 s on 4 vCPUs (AMD EPYC).", "VASP, optB86b-vdW relaxation (22 atoms, 16 k-points, 3 steps): 3.1 min on 32 vCPUs (AMD EPYC).", "VASP, optB86b-vdW single point with band energies (22 atoms, 3×3×3 k-mesh, bands at 25 k-points): 4.0 min on 32 vCPUs (AMD EPYC).", "Together these used 6.0 vCPU-hours."]}}